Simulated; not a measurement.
{"formula": "K2Fe(AsO4)2", "space_group": "P-3", "property": "electric field gradients and quadrupole couplings", "method": {"name": "r²SCAN+U (U = 2.5 eV on Fe)", "program": "dft", "known_error": "In our tests on 74 crystals, none a known magnet or with a U, 83 quadrupole couplings lay typically 10% from the measured ones, but small ones can be far off, and in four salts with nearly degenerate d orbitals Fe's Mössbauer splittings were mostly 1.6 to 3 times too large."}, "notes": ["The gradients are for atoms at rest. Vzz is the tensor's principal value of largest size. A coupling is the size of eQVzz/h, for the isotope's tabulated quadrupole moment Q (Stone, IAEA, INDC(NDS)-0833, 2021). A site's number counts its element's sites in the structure's order.", "The remaining notes are on the crystal's structure and ground state.", "In our tests on oxides, the gap in r²SCAN with a U missed measured ones by 0.5 eV on average, and was about as often too wide as too narrow.", "r²SCAN+U can choose the wrong magnetic order, or give one to a crystal that really has none."], "caution": "The crystal's structure or ground state is in some doubt; see the notes after the results.", "structure": {"cell": {"a": 5.046, "c": 9.201}, "sites": [["K", "2d", "1/3", "2/3", 0.3562], ["Fe", "1a", 0, 0, 0], ["As", "2d", "1/3", "2/3", 0.8245], ["O", "2d", "1/3", "2/3", 0.6431], ["O", "6g", 0.0294, 0.3264, 0.8767]], "relaxed_in": "r²SCAN+U (U = 2.5 eV on Fe)", "starting_structure": "a calculated one, made by putting other elements into a structure from the Materials Project or the Crystallography Open Database and relaxing it with the learned potential PET-OMat"}, "values": {"sites": {"K": {"Vzz_1e21_V_per_m2": -1.86, "asymmetry": 0.45, "isotope": "39K", "quadrupole_coupling_size_MHz": 2.72, "highest_NQR_line_MHz": 1.41}, "Fe": {"Vzz_1e21_V_per_m2": -1.47, "asymmetry": 0.6}, "As": {"Vzz_1e21_V_per_m2": -5.88, "asymmetry": 0.77, "Vzz_axis": "at 30° to its shortest bond (to O)", "isotope": "75As", "quadrupole_coupling_size_MHz": 44.2, "highest_NQR_line_MHz": 24.2}, "O1": {"Vzz_1e21_V_per_m2": 12.3, "asymmetry": 0.11, "isotope": "17O", "quadrupole_coupling_size_MHz": 7.62, "highest_NQR_line_MHz": 2.28}, "O2": {"Vzz_1e21_V_per_m2": 13.8, "asymmetry": 0.31, "isotope": "17O", "quadrupole_coupling_size_MHz": 8.55, "highest_NQR_line_MHz": 2.52}}}, "ground_state": {"method": "r²SCAN+U", "program": "dft", "energy_above_hull_meV_per_atom": 83, "magnetic_order": "antiferromagnetic"}, "notes_on_the_results": {"notes": ["By Löwdin's projections, As's p orbital along the axis of Vzz holds 0.67 electrons, and the two across it 0.67 each on average. These counts move charge from anions to cations, so they compare only between sites with like neighbours, and to about 0.03 electron. In our tests an imbalance of under 0.2 electron followed the gradient poorly.", "The gradients are those of the magnetic state, whose order, uneven filling of the orbitals or slight distortion can give a site a gradient or an asymmetry that the structure's symmetry forbids. Where it makes a site's atoms differ, the largest is given. Vzz runs from +13.3 to +13.8 at O2. An NQR line leaves out the hyperfine field of that order, which would split it.", "The remaining notes are on the crystal's structure and ground state.", "A distortion to a lower symmetry strains the crystal by up to 2.5% and shifts atoms by up to 0.09 Å, which is averaged out in the structure that is given.", "The electrons with a U may settle in several states, and this is the lowest that a search found in this cell."]}, "run_times": {"this_property": ["r²SCAN+U single point with electric field gradients (26 atoms, 112 k-points, spin-polarised): 42 s on 16 vCPUs (Intel Xeon).", "r²SCAN+U single point (26 atoms, 112 k-points, spin-polarised): 43 s on 16 vCPUs (Intel Xeon).", "Together these used 23 vCPU-minutes."]}}